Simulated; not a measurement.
{"series": "surface segregation, as the dopant changes (its sublattice: anion sites; crystal: GaP; face: (001)-2×4 with mixed dimers; cover: none)", "what_changes": "the dopant", "about": "These values are gathered from the members' own records, and the series may have further members that aren't given here. A pair of members is compared in the methods that have both. The methods disagree on it if two put it in opposite orders, each by more than any stated margin, and it's otherwise too close to tell if one is within that margin. Signs are counted likewise. A percentage is null where the mean size is within the margin. Agreement between methods doesn't show that they're right.", "quantities": [{"quantity": "the segregation energy from a deep layer to the lowest site in the outermost layer of the atoms that it replaces, with any cover left in place, in eV", "methods_and_checks": ["Plane-wave PAW DFT on slabs in the DFT code, with no zero-point terms. The structures were relaxed with r²SCAN+rVV10, and any other method is a single point on those. This sort of step missed our check against measurements. Against 6 measured segregation enthalpies on Si(001) and Ge(001), r²SCAN+rVV10 was off by 0.29 eV on average (53% of their mean size), and too low in 4. On the same structures the error was 0.30 eV (53%) in HSE06-D3(BJ), 0.26 eV (47%) in rev-vdW-DF2, 0.28 eV (51%) in RPBE. Of 9 differences over 0.3 eV between those cases, r²SCAN+rVV10 had the right sign in 8, and was off by 0.39 eV (72%) on average. The references are all one laboratory's, from growth that may not have reached equilibrium, and no compound was checked. RPBE has no dispersion term, so can put a state that dispersion binds, as it does a large adsorbed molecule, far too high. The methods' agreement is therefore also counted without it. "], "members": [{"member": "As", "r²SCAN+rVV10": -0.33, "HSE06-D3(BJ)": -0.3, "rev-vdW-DF2": -0.36, "RPBE": -0.38, "ωB97M-V": -0.31}, {"member": "C", "note": "Its own record lists a doubt. The program warned of one of its states in HSE06-D3(BJ).", "r²SCAN+rVV10": 0.63, "HSE06-D3(BJ)": 0.39, "rev-vdW-DF2": 0.77, "RPBE": 0.7}], "agreement": {"margin": 0.03, "all methods but RPBE": {"on_each_member's_sign": {"agree": 2, "disagree": 0}, "on_each_pair's_order": {"agree": 1, "disagree": 0}}, "all methods": {"on_each_member's_sign": {"agree": 2, "disagree": 0}, "on_each_pair's_order": {"agree": 1, "disagree": 0}}, "HSE06-D3(BJ) against r²SCAN+rVV10": {"on_each_member's_sign": {"agree": 2, "disagree": 0}, "on_each_pair's_order": {"agree": 1, "disagree": 0}, "mean_difference": -0.105, "mean_absolute_difference_as_percent_of_the_mean_size": 28.1, "mean_absolute_difference_in_changes_between_members_as_percent_of_their_mean_size": 28.1}, "rev-vdW-DF2 against r²SCAN+rVV10": {"on_each_member's_sign": {"agree": 2, "disagree": 0}, "on_each_pair's_order": {"agree": 1, "disagree": 0}, "mean_difference": 0.055, "mean_absolute_difference_as_percent_of_the_mean_size": 17.7, "mean_absolute_difference_in_changes_between_members_as_percent_of_their_mean_size": 17.7}, "RPBE against r²SCAN+rVV10": {"on_each_member's_sign": {"agree": 2, "disagree": 0}, "on_each_pair's_order": {"agree": 1, "disagree": 0}, "mean_difference": 0.01, "mean_absolute_difference_as_percent_of_the_mean_size": 12.5, "mean_absolute_difference_in_changes_between_members_as_percent_of_their_mean_size": 12.5}}}, {"quantity": "the segregation energy from a deep layer to the lowest site in the second outermost layer of the atoms that it replaces, with any cover left in place, in eV", "methods_and_checks": ["Plane-wave PAW DFT on slabs in the DFT code, with no zero-point terms. The structures were relaxed with r²SCAN+rVV10, and any other method is a single point on those. This sort of step missed our check against measurements. Against 6 measured segregation enthalpies on Si(001) and Ge(001), r²SCAN+rVV10 was off by 0.29 eV on average (53% of their mean size), and too low in 4. On the same structures the error was 0.30 eV (53%) in HSE06-D3(BJ), 0.26 eV (47%) in rev-vdW-DF2, 0.28 eV (51%) in RPBE. Of 9 differences over 0.3 eV between those cases, r²SCAN+rVV10 had the right sign in 8, and was off by 0.39 eV (72%) on average. The references are all one laboratory's, from growth that may not have reached equilibrium, and no compound was checked. RPBE has no dispersion term, so can put a state that dispersion binds, as it does a large adsorbed molecule, far too high. The methods' agreement is therefore also counted without it. "], "members": [{"member": "As", "r²SCAN+rVV10": -0.15, "HSE06-D3(BJ)": -0.14, "rev-vdW-DF2": -0.16, "RPBE": -0.15, "ωB97M-V": -0.15}, {"member": "C", "note": "Its own record lists a doubt. The program warned of one of its states in HSE06-D3(BJ).", "r²SCAN+rVV10": 0.02, "HSE06-D3(BJ)": -0.02, "rev-vdW-DF2": 0.08, "RPBE": 0.06}], "agreement": {"margin": 0.03, "all methods but RPBE": {"on_each_member's_sign": {"agree": 1, "disagree": 0, "too_close_to_tell": 1}, "on_each_pair's_order": {"agree": 1, "disagree": 0}}, "all methods": {"on_each_member's_sign": {"agree": 1, "disagree": 0, "too_close_to_tell": 1}, "on_each_pair's_order": {"agree": 1, "disagree": 0}}, "HSE06-D3(BJ) against r²SCAN+rVV10": {"on_each_member's_sign": {"agree": 1, "disagree": 0, "too_close_to_tell": 1}, "on_each_pair's_order": {"agree": 1, "disagree": 0}, "mean_difference": -0.015, "mean_absolute_difference_as_percent_of_the_mean_size": 29.4, "mean_absolute_difference_in_changes_between_members_as_percent_of_their_mean_size": 29.4}, "rev-vdW-DF2 against r²SCAN+rVV10": {"on_each_member's_sign": {"agree": 1, "disagree": 0, "too_close_to_tell": 1}, "on_each_pair's_order": {"agree": 1, "disagree": 0}, "mean_difference": 0.025, "mean_absolute_difference_as_percent_of_the_mean_size": 41.2, "mean_absolute_difference_in_changes_between_members_as_percent_of_their_mean_size": 41.2}, "RPBE against r²SCAN+rVV10": {"on_each_member's_sign": {"agree": 1, "disagree": 0, "too_close_to_tell": 1}, "on_each_pair's_order": {"agree": 1, "disagree": 0}, "mean_difference": 0.02, "mean_absolute_difference_as_percent_of_the_mean_size": 23.5, "mean_absolute_difference_in_changes_between_members_as_percent_of_their_mean_size": 23.5}}}]}